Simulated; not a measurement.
{"formula": "CuSCN", "space_group": "Pbca", "property": "relaxed structure and ground state", "method": {"name": "PBE+D3", "program": "dft", "in_general": "The crystal is relaxed with density functional theory in a plane-wave PAW code, using PBE+D3, with spin. That is PBE, a GGA functional, with the D3(BJ) correction for dispersion forces. DFT starts from a learned potential's guess (PET-MAD or PET-OMat) where that lies near the starting structure, and from the starting structure too where the guess goes far. A few collinear magnetic orders are tried wherever a moment survives, and the relaxation keeps the starting symmetry unless such an order lowers it. All this is at 0 K, for perfectly ordered crystals, without zero-point energy, spin–orbit coupling or a Hubbard U."}, "structure": {"cell": {"a": 6.541, "b": 10.997, "c": 7.085}, "sites": [["Cu", "8c", 0.1368, 0.1843, 0.1539], ["C", "8c", 0.1376, 0.577, 0.7951], ["N", "8c", 0.116, 0.0208, 0.2327], ["S", "8c", 0.1729, 0.7161, 0.8823]], "relaxed_in": "PBE+D3", "starting_structure": "a calculated one from the Materials Project", "before_relaxation": {"space_group": "Pbca", "cell": {"a": 6.659, "b": 11.005, "c": 7.223}, "sites": [["Cu", "8c", 0.1363, 0.1841, 0.1561], ["C", "8c", 0.1397, 0.5782, 0.7954], ["N", "8c", 0.118, 0.0194, 0.2319], ["S", "8c", 0.1738, 0.7165, 0.8825]]}}, "values": {"volume_Å3_per_atom": 15.92, "density_g_per_cm3": 3.17, "formation_energy_eV_per_atom": 0.209, "band_gap_eV": 2.31, "least_direct_gap_eV": 2.41, "magnetic_order": "none"}, "notes_on_the_results": {"notes": ["Relaxed CuSCN: space group Pbca, 32 atoms in the primitive cell, 15.92 Å³ per atom, 3.17 g/cm³", "Neighbours: Cu has 1 N at 1.89 Å and 3 S at 2.32 Å [CuNS₃ tetrahedron, angles 103 to 115°]. C has 1 N at 1.17 Å and 1 S at 1.67 Å (N–C–S 179°). N has 1 C at 1.17 Å and 1 Cu at 1.89 Å (C–N–Cu 168°). S has 1 C at 1.67 Å and 3 Cu at 2.32 Å. The shortest Cu–Cu distance is 3.54 Å.", "Formation energy: 0.209 eV per atom, from fcc Cu (space group Fm-3m), graphite (space group P6_3/mmc), N₂ molecules and orthorhombic S₈ (space group Fddd).", "Magnetism: no moments survive from a start with parallel spins.", "Band gap (PBE+D3): 2.31 eV, indirect, from Γ to a point near k = (0, 0.5, 0.41). The least direct gap is 2.41 eV, at Γ. Here k is in the reciprocal axes of the conventional cell."]}, "run_times": {"this_calculation": ["The learned potential PET-MAD, first guess at the structure, which DFT may not use (32 atoms): 11 s on 4 vCPUs (Intel Xeon).", "PBE+D3 single point, 2 runs (32 atoms): 31 s (24 k-points, spin-polarised) and 39 s (72 k-points) on 4 vCPUs (AMD EPYC).", "PBE+D3 relaxation (32 atoms, 24 k-points, 5 steps): 7 s on 16 vCPUs (AMD EPYC).", "PBE+D3 single point with band energies (32 atoms, 24 k-points, bands at 45 k-points): 15 s on 16 vCPUs (Intel Xeon).", "PBE+D3 single point with band energies, 2 runs (32 atoms, 24 k-points): 26 s (bands at 7 k-points) and 37 s (bands at 15 k-points) on 4 vCPUs (AMD EPYC).", "s-dftd3, D3 dispersion energies at several volumes (32 atoms): 1 s on 4 vCPUs (Intel Xeon).", "Together these used 16 vCPU-minutes."]}}